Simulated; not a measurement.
{"material": "amorphous Si₇₃La₂₇ oxynitride with 73% N", "family": "silicate glasses and oxynitrides", "design": {"base": "Si", "second": "La", "second_percent": 27, "third": null, "third_percent": 0, "fourth": null, "fourth_percent": 0, "nitrogen": 73}, "nominal_atomic_percent": {"La": 11.41, "N": 42.15, "O": 15.59, "Si": 30.85}, "method": "One cell of this glass, which learned potentials quenched from the melt and DFT then relaxed. One cell's values scatter about the glass's. Springs kept the hot anions from pairing. So fast a quench leaves more disorder than a real glass has, and the composition may really crystallise or unmix. VASP then calculated the cells in r²SCAN+rVV10 at one k-point, without spin. A cell counts as relaxed if no force is over 0.15 eV/Å. A learned potential proposes how the ions follow a strain or a field, and directions in which it slides are pinned. That can leave one cell's modulus a fifth too high. The moduli are Voigt's averages, an upper bound. Neighbours are counted within 1.32 times the cation's usual distance to its three nearest anions, and their means are over the cations. The mean bond length averages each kind of bond's median. The formation energy is from the elements' crystals and molecules, whose runs had their own cutoff and k-meshes, with no correction. The electrons' responses are plain r²SCAN's. The spectrum is of independent electrons on a finer mesh, with the empty bands raised by HSE06's shift. Tauc's line is fitted where α is 30,000 to 200,000 per cm, and no gap is given where it ends well below the cells' lowest transitions. The index is at 633 nm, from ε∞ in a finite field, with that spectrum's dispersion.", "check_against_measurements": {"summary": "Against measurements on dense films and bulk glasses of oxides and oxynitrides, this method's mean error, and its root-mean-square error in a change, were: density 1% low and 5% (45 cases); Young's modulus 18% low and 21% (29 cases); index 1% high and 3% (34 cases); dielectric constant κ 3% low and 37% (76 cases); Tauc gap 13% low and 23% (31 cases, and 1 with no value). Over amorphous materials of all sorts, they were 1% high and 2% for 50 bond lengths, and 1% high and 13% for 53 coordination numbers. No formation energy or thermal conductivity was compared.", "properties": {"density": {"bar": "met", "least_change_taken_as_resolved": "12%"}, "Young's modulus": {"bar": "missed, with an error in a change of 21% (23% among films), against a bar of 11% and 64% for predicting no change", "least_change_taken_as_resolved": "26%"}, "refractive index": {"bar": "missed, with an error in a change of 4.1% among films, against a bar of 3.5% and 19% for predicting no change", "least_change_taken_as_resolved": "7%"}, "dielectric constant κ": {"bar": "missed, with an error in a change of 37% (45% among films), against a bar of 15% and 90% for predicting no change", "least_change_taken_as_resolved": "45%"}, "Tauc gap": {"bar": "missed, with an error in a change of 23%, against a bar of 9% and 39% for predicting no change", "least_change_taken_as_resolved": "26%"}, "mean bond length": {"bar": "missed, with an error in a change of 2.7% among films, against a bar of 2% and 22% for predicting no change", "least_change_taken_as_resolved": "4%"}, "mean coordination number": {"bar": "missed, with an error in a change of 13% (15% among films), against a bar of 10% and 69% for predicting no change", "least_change_taken_as_resolved": "17%"}}}, "atoms_in_the_cell": {"La": 11, "N": 41, "O": 15, "Si": 30}, "density_g_per_cm3": 4.196, "youngs_modulus_gpa": 145.527, "mean_coordination": 4.78, "mean_bond_length_angstrom": 2.065, "formation_energy_ev_per_atom": -1.783, "static_dielectric_constant": 13.834, "refractive_index": 2.085, "tauc_gap_ev": 3.936, "bulk_modulus_gpa": 109.231, "shear_modulus_gpa": 56.938, "electronic_dielectric_constant": 4.193, "hse06_gap_between_levels_at_gamma_ev": 3.303, "failures": [], "structure_from_the_learned_potential": {"cubic_cell_side_angstrom": 10.799, "positions_angstrom": {"La": [[1.16, 8.879, 3.023], [10.15, 1.658, 2.731], [6.13, 1.661, 9.612], [4.472, 9.032, 1.007], [7.959, 9.458, 2.473], [2.933, 1.758, 2.064], [9.465, 6.09, 2.618], [1.638, 4.455, 4.585], [7.95, 9.263, 8.582], [0.951, 9.14, 7.879], [6.715, 1.15, 5.711]], "N": [[5.168, 9.786, 5.429], [4.896, 2.642, 6.762], [10.766, 2.468, 8.675], [8.572, 3.305, 1.986], [5.987, 3.097, 2.475], [0.497, 2.364, 0.687], [6.78, 5.843, 8.838], [4.102, 4.438, 4.672], [2.704, 7.358, 0.744], [2.282, 4.378, 1.105], [6.332, 8.112, 0.057], [1.97, 2.149, 6.636], [1.377, 4.91, 7.287], [9.926, 8.472, 1.556], [8.754, 7.093, 10.215], [10.467, 3.716, 6.174], [2.534, 6.316, 3.344], [3.627, 0.144, 7.751], [9.313, 9.099, 6.355], [0.433, 7.104, 10.015], [9.542, 5.26, 8.339], [0.829, 10.442, 5.609], [4.797, 3.584, 0.051], [10.044, 4.868, 0.328], [2.564, 7.509, 8.425], [3.359, 0.837, 5.024], [7.119, 5.257, 0.765], [8.118, 3.409, 9.829], [2.671, 5.294, 9.6], [5.784, 8.002, 7.045], [7.965, 3.403, 4.843], [2.64, 2.417, 9.658], [4.63, 5.631, 2.082], [4.227, 5.48, 7.307], [0.15, 4.315, 2.81], [9.01, 5.988, 5.72], [8.144, 3.044, 7.47], [6.317, 10.731, 7.787], [6.384, 5.18, 6.295], [9.2, 1.131, 5.831], [4.996, 0.374, 2.826]], "O": [[1.553, 0.15, 2.106], [0.139, 7.04, 6.682], [4.076, 0.235, 10.491], [1.24, 2.059, 4.049], [6.753, 0.736, 0.863], [7.297, 5.305, 3.594], [4.928, 7.081, 4.56], [7.535, 1.007, 3.319], [3.458, 9.212, 3.392], [10.327, 7.617, 4.18], [7.198, 8.288, 4.344], [10.042, 9.409, 9.623], [8.479, 0.844, 9.182], [9.726, 10.258, 3.785], [1.472, 0.304, 9.563]], "Si": [[2.143, 6.9, 10.016], [9.916, 10.445, 5.43], [3.604, 1.567, 6.621], [2.932, 5.954, 1.722], [8.445, 4.114, 0.539], [1.659, 1.054, 5.27], [7.461, 3.631, 3.188], [9.997, 5.964, 9.812], [7.657, 5.105, 5.227], [2.722, 5.821, 7.979], [4.201, 10.42, 4.139], [4.825, 4.279, 6.179], [0.858, 3.222, 7.358], [3.074, 0.716, 9.33], [3.202, 3.922, 10.415], [9.711, 7.588, 5.668], [10.416, 5.414, 6.87], [7.088, 6.664, 10.466], [10.035, 8.209, 10.725], [5.586, 4.431, 1.298], [6.287, 1.349, 2.297], [0.561, 4.029, 1.204], [9.038, 2.286, 8.812], [0.978, 1.909, 9.948], [7.947, 4.547, 8.454], [5.082, 9.785, 7.199], [4.174, 5.873, 3.772], [5.864, 8.19, 5.248], [5.751, 6.285, 7.504], [9.077, 2.775, 6.011]]}}, "structure_relaxed_by_dft": {"cubic_cell_side_angstrom": 10.802, "positions_angstrom": {"La": [[1.15, 8.867, 3.007], [10.134, 1.633, 2.74], [6.101, 1.694, 9.558], [4.502, 9.017, 1.014], [7.994, 9.436, 2.474], [2.912, 1.733, 2.05], [9.446, 6.091, 2.601], [1.648, 4.444, 4.583], [7.933, 9.26, 8.594], [0.931, 9.126, 7.881], [6.713, 1.119, 5.673]], "N": [[5.126, 9.774, 5.449], [4.915, 2.624, 6.79], [10.766, 2.475, 8.679], [8.605, 3.355, 2.004], [6.003, 3.097, 2.453], [0.505, 2.378, 0.697], [6.782, 5.836, 8.849], [4.135, 4.416, 4.674], [2.702, 7.355, 0.751], [2.3, 4.381, 1.12], [6.336, 8.113, 0.023], [1.975, 2.156, 6.636], [1.385, 4.912, 7.274], [9.955, 8.5, 1.54], [8.767, 7.099, 10.226], [10.465, 3.718, 6.177], [2.568, 6.32, 3.363], [3.637, 0.142, 7.774], [9.326, 9.091, 6.386], [0.44, 7.129, 9.991], [9.533, 5.288, 8.333], [0.828, 10.438, 5.624], [4.816, 3.599, 0.029], [10.065, 4.871, 0.313], [2.587, 7.504, 8.428], [3.348, 0.838, 5.031], [7.133, 5.266, 0.766], [8.122, 3.413, 9.836], [2.662, 5.285, 9.596], [5.779, 7.995, 7.064], [7.975, 3.402, 4.838], [2.644, 2.412, 9.682], [4.651, 5.63, 2.084], [4.234, 5.465, 7.312], [0.165, 4.379, 2.806], [9.009, 5.992, 5.727], [8.152, 3.039, 7.476], [6.326, 10.737, 7.767], [6.4, 5.16, 6.319], [9.19, 1.122, 5.823], [5.014, 0.384, 2.852]], "O": [[1.48, 0.173, 2.149], [0.161, 7.031, 6.649], [4.031, 0.201, 10.524], [1.201, 2.06, 4.062], [6.688, 0.774, 0.809], [7.282, 5.309, 3.602], [4.965, 7.07, 4.563], [7.567, 1.014, 3.259], [3.447, 9.232, 3.381], [10.294, 7.633, 4.166], [7.198, 8.354, 4.38], [10.04, 9.428, 9.607], [8.473, 0.842, 9.203], [9.711, 10.245, 3.804], [1.453, 0.302, 9.568]], "Si": [[2.151, 6.899, 10.016], [9.919, 10.434, 5.448], [3.606, 1.567, 6.631], [2.949, 5.957, 1.736], [8.46, 4.122, 0.539], [1.652, 1.054, 5.278], [7.465, 3.632, 3.187], [10.013, 5.975, 9.805], [7.659, 5.106, 5.231], [2.73, 5.815, 7.976], [4.197, 10.432, 4.145], [4.842, 4.26, 6.191], [0.86, 3.228, 7.357], [3.061, 0.707, 9.343], [3.211, 3.929, 10.425], [9.706, 7.586, 5.668], [10.422, 5.413, 6.872], [7.1, 6.657, 10.455], [10.045, 8.225, 10.711], [5.603, 4.433, 1.289], [6.278, 1.354, 2.272], [0.571, 4.042, 1.205], [9.034, 2.284, 8.825], [0.972, 1.916, 9.958], [7.949, 4.548, 8.445], [5.061, 9.796, 7.215], [4.204, 5.861, 3.779], [5.856, 8.197, 5.278], [5.755, 6.277, 7.517], [9.074, 2.765, 6.013]]}}, "run_times": ["melt and quench on the learned potential PET-MAD-S 1.6 (with VASP's single points, to correct its pressure), 6 runs (97 to 102 atoms): 4,301 to 6,828 s each on 4 vCPUs (AMD EPYC, Intel Xeon).", "r²SCAN+rVV10 relaxation in VASP, 6 runs (97 to 102 atoms): 386 to 1,906 s each on 16 vCPUs (AMD EPYC).", "r²SCAN response to a field in VASP, 4 runs (97 atoms): 1,183 to 2,634 s each on 16 vCPUs (AMD EPYC, Intel Xeon).", "r²SCAN+rVV10 force constants in VASP, 4 runs (97 atoms): 827 to 1,343 s each on 16 vCPUs (AMD EPYC).", "r²SCAN+rVV10 elastic constants in VASP, 6 runs (97 to 102 atoms): 860 to 2,378 s each on 16 vCPUs (AMD EPYC, Intel Xeon).", "HSE06 levels in VASP, 4 runs (97 atoms): 219 to 263 s each on 16 vCPUs (AMD EPYC).", "r²SCAN optical spectrum in VASP, 4 runs (97 atoms): 861 to 1,294 s each on 16 vCPUs (AMD EPYC)."]}